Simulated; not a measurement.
{"formula": "AgTaF6", "space_group": "P-31c", "property": "spin–orbit splittings at the band edges", "method": {"name": "r²SCAN with spin–orbit coupling", "program": "dft", "known_error": "In our tests on 11 semiconductors with no atom heavier than tellurium, r²SCAN's split-off energies were typically 5% under the measured ones (in Carrier and Wei, arXiv:cond-mat/0403409), while its gaps are usually too narrow, and its spin splittings have had only one test against measurement (Sakano et al., arXiv:1205.3005)."}, "notes": ["The bands, and so the gap, were made self-consistent with spin–orbit coupling, with no atom moved.", "The crystal has an inversion, which with time reversal keeps every level twofold, so no band's spins are split.", "The remaining notes are on the crystal's structure and ground state.", "r²SCAN puts Cu's and Ag's filled d levels too high, so such a compound's gap is typically 1 to 2 eV too narrow, and can close.", "With spin–orbit coupling a gap in r²SCAN is usually too narrow, so it needn't be nearer the real one than the gap without."], "values": {"r²SCAN_gap_without_the_coupling_eV": 3.87, "r²SCAN_gap_with_the_coupling_eV": 3.69, "valence_top_at": "Γ", "conduction_bottom_at": "M", "valence_spin_splitting_meV": 0, "valence_spin_splitting_coefficient_α_eV_Å": 0, "conduction_spin_splitting_meV": 0, "conduction_spin_splitting_coefficient_α_eV_Å": 0}, "structure": {"cell": {"a": 5.284, "c": 10.812}, "sites": [["Ag", "2c", "1/3", "2/3", 0.25], ["Ta", "2b", 0, 0, 0], ["F", "12i", 0.0047, 0.2957, 0.103]], "relaxed_in": "r²SCAN", "starting_structure": "a calculated one from the Alexandria database"}, "ground_state": {"method": "r²SCAN", "program": "dft", "energy_above_hull_meV_per_atom": 6, "magnetic_order": "none"}, "notes_on_the_results": {"notes": ["Without the coupling, neither edge is a threefold level that lies clear of the other bands, so no split-off energy is given.", "The remaining notes are on the crystal's structure and ground state.", "The crystal lies 6 meV per atom above another structure of this formula, a measured one (COD 1509333) in space group P4_2/mcm."]}, "run_times": {"this_property": ["r²SCAN+SOC single point with band energies (16 atoms, 48 k-points, with a search for the band edges over many further k-points): 12 s on 16 vCPUs (AMD EPYC)."]}}